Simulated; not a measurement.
{"formula": "NaLiOsBr6", "space_group": "P-31c", "property": "magnetic ordering temperature, exchange couplings and magnons", "method": {"name": "r²SCAN+rVV10 fit to collinear orders' energies, with a classical Monte Carlo", "program": "The DFT code and UppASD 6.0.2", "known_error": "On insulators in our tests, it came within a quarter of the measured ordering temperature for 8 of 17, and was mostly too high."}, "notes": ["These values belong to the calculated collinear order, which may well not be the real one, and another order would have others.", "The couplings are from the energies of collinear orders, with the relaxed crystal held. 9 runs were made, in cells of up to 36 atoms. The k-meshes have 24 to 48 points. The order's distortion, which is averaged out of the structure, is left out of these runs too. It lowers the calculated order, so the model can understate that order's stability and its ordering temperature.", "The Curie–Weiss temperature is much rougher than an ordering temperature, and can have the wrong sign where couplings compete.", "With the same couplings, quantum spins S would have mean-field and Curie–Weiss temperatures (S + 1)/S times as large as these classical ones.", "The values leave out spin–orbit coupling.", "The remaining notes are on the crystal's structure and ground state.", "Without a U, the gap in r²SCAN+rVV10 of a compound with moments on an open d shell can be several times too narrow.", "The magnetic orders were compared without spin–orbit coupling, which is strong on Os, and can change which is lowest.", "r²SCAN+rVV10 can choose the wrong magnetic order, or give one to a crystal that really has none."], "caution": "Some of these results are doubtful; see the notes after them.", "structure": {"cell": {"a": 6.665, "c": 12.398}, "sites": [["Na", "2b", 0, 0, 0], ["Li", "2c", "1/3", "2/3", 0.25], ["Os", "2d", "2/3", "1/3", 0.25], ["Br", "12i", 0.0206, 0.3695, 0.6339]], "relaxed_in": "r²SCAN+rVV10", "starting_structure": "a calculated one from the Alexandria database"}, "values": {"neel_temperature_K": null}, "ground_state": {"method": "r²SCAN+rVV10", "program": "dft", "energy_above_hull_meV_per_atom": 32, "magnetic_order": "antiferromagnetic"}, "notes_on_the_results": {"notes": ["Those differ slightly, which adds to the error of any difference between the runs, and can by itself fail a check.", "The fit is too poor for any of the figures below to be given as a value. Such a misfit comes from couplings of more than two spins, from orbitals that are filled differently in different orders, or from longer couplings than could be fitted.", "They are fitted to E = −Σ J e·e over pairs of unit vectors, so a positive J favours parallel spins. There are 2 couplings, out to 7.3 Å, which take in those of longer bonds. Of the couplings, 1 is too small to tell from none, and taken as none. The fit misses the energies by 2.6 meV per spin, where those energies span 12 meV per spin. The spins are Os 2.0 μB, by the orders' net moments.", "The chief couplings in meV, each with the first atom's number of such neighbours and how their spins lie: Os–Os −1.66 (6 at 7.30 Å, half opposed).", "All of one atom's couplings add up to: Os 0.00 meV. In such a sum each counts as positive where it favours this order. In the model, parallel spins lie 5.0 meV per spin above this order, with the structure held.", "Cooled in UppASD, the model ends in another collinear order, 5.0 meV per spin below this order. In that state the Os–Os pairs at 7.30 Å that are parallel in this order have a mean cosine of −1.00. The gain is under twice what the fit misses its own energies by, so it doesn't show which state is really lower.", "In a classical Monte Carlo (UppASD) the cooled state orders at 28 K, against 39 K in mean field. That state isn't the collinear order that was calculated. The Curie–Weiss temperature is −39 K for these classical spins.", "The remaining notes are on the crystal's structure and ground state.", "In its magnetic order, a distortion strains the crystal by up to 0.3% and shifts atoms by up to 0.02 Å, which is averaged out in the structure that is given.", "The ground state's band edges weren't searched for again with spin–orbit coupling, so its gap with that may be too wide.", "By the formula's charges, its Os has four 5d electrons, and in an octahedron spin–orbit coupling usually leaves such an ion with no moment (J = 0). So the real crystal may well have no moments on Os, and no order of them. In our tests K₂OsBr₆ and Ba₂YIrO₆ kept their moments even with the coupling, though both are really non-magnetic (Warzanowski et al., doi:10.1103/PhysRevB.108.125120, 2023; and Hammerath et al., arXiv:1707.06027, 2017)."]}, "run_times": {"this_property": ["r²SCAN+rVV10 single point, 8 runs (spin-polarised): from 5 s (18 atoms, 48 k-points) to 34 s (36 atoms, 24 k-points) on 16 vCPUs, summing to 2.7 min.", "r²SCAN+rVV10 single point (36 atoms, 48 k-points, spin-polarised): 67 s on 16 vCPUs (Intel Xeon).", "UppASD, classical Heisenberg Monte Carlo temperature scan with the model's ground state (4 spins and 12 couplings per cell, supercells of some thousands of spins): 31 s on 16 vCPUs (AMD EPYC).", "Together these used 69 vCPU-minutes."]}}